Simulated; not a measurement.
{"formula": "TaNbMoMn", "space_group": "F-43m", "property": "plasma frequency and Fermi velocity", "method": {"name": "r²SCAN", "program": "The DFT code and BoltzTraP2 26.3.1", "known_error": "In our tests on 28 metals, its plasma frequencies missed the measured ones by 13% in the median and were mostly too high, most of all in the magnets Fe and FeSn, at 1.7 and 2.6 times the measured."}, "notes": ["BoltzTraP2 interpolated the bands from 120 irreducible k-points. The sums over the Fermi surface are at 300 K, without spin–orbit coupling. The plasma frequency is Drude's, unscreened. All electrons are taken to have one mean free path λ, which isn't calculated. Correlations that make electrons heavier are left out.", "These are the figures of the magnetic order that is given, and can change much with that order.", "The remaining notes are on the crystal's structure and ground state.", "r²SCAN can give a metal moments that are too large, or that the real one lacks, and can choose the wrong order."], "values": {"plasma_frequency_eV": 5.66, "rms_fermi_velocity_1e5_m_per_s": 7.42, "resistivity_times_mean_free_path_1e-16_ohm_m2": 11.9, "spin_polarisation_of_current_percent": -49}, "structure": {"cell": {"a": 6.293}, "sites": [["Ta", "4a", 0, 0, 0], ["Nb", "4b", 0.5, 0.5, 0.5], ["Mo", "4c", 0.25, 0.25, 0.25], ["Mn", "4d", 0.75, 0.75, 0.75]], "relaxed_in": "r²SCAN", "starting_structure": "a calculated one from the Alexandria database"}, "ground_state": {"method": "r²SCAN", "program": "dft", "energy_above_hull_meV_per_atom": 73, "magnetic_order": "ferromagnetic"}, "notes_on_the_results": {"notes": ["The mean plasma frequency is 2.85 eV for the majority spin and 4.89 eV for the minority spin, which add in squares. In these sums the two spins have 0.08 and 0.27 states per eV and atom, with root-mean-square velocities of 7.88 and 7.28 × 10⁵ m/s. With one relaxation time, the current's spin polarisation is 49%, in favour of the minority spin."]}, "run_times": {"this_property": ["r²SCAN single point with band energies, 2 runs (4 atoms, 15×15×15 k-mesh, spin-polarised): 11 s (bands at 56 k-points) and 13 s (bands at 120 k-points) on 4 vCPUs (AMD EPYC).", "r²SCAN single point with band energies (4 atoms, 15×15×15 k-mesh, bands at 320 k-points, spin-polarised): 15 s on 16 vCPUs (AMD EPYC).", "BoltzTraP2, band interpolation and Boltzmann transport, 2 runs (4 atoms, 9 bands): 16 s (120 irreducible k-points) and 18 s (56 irreducible k-points) on 4 vCPUs (AMD EPYC).", "Together these used 7.9 vCPU-minutes."]}}